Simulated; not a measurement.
{"formula": "Na2AgAs", "space_group": "Cmcm", "property": "surface energy and band edges", "of": {"face": "(1 1 0)", "termination": "Na, with As at 1.03 Å beneath it as cut"}, "method": {"name": "r²SCAN on a slab, with HSE06 for the band edges that are marked so", "program": "dft", "known_error": "In our tests on ten faces, ionisation energies were on average 0.4 eV off in HSE06 and 0.8 in r²SCAN, and up to 1.1 and 1.7 too low (MgO), and seven faces' affinities 0.3 and 0.4 eV off on average, and up to 0.9 and 1.2; the surface energy is untested."}, "notes": ["The cut breaks 18.7 Na–As (3.07 to 3.24 Å) bonds per nm², for the two new faces together.", "The slab is bare and stoichiometric. A learned potential (PET-OMat) chose its cut and starting positions, from which r²SCAN relaxed it, with its middle held. A reconstruction may have been missed.", "The remaining notes are on the crystal's structure and ground state.", "A measured crystal that otherwise matches it is reported with a distortion to a lower symmetry, which the calculated one lacks."], "structure": {"cell": {"a": 8.776, "b": 7.395, "c": 5.595}, "sites": [["Na", "8g", 0.1765, 0.355, 0.25], ["Ag", "4a", 0, 0, 0], ["As", "4c", 0, 0.7135, 0.25]], "relaxed_in": "r²SCAN", "starting_structure": "a measured one from the Crystallography Open Database", "slab": {"atoms": 32, "thickness_A": 22.6, "surface_cell": {"a": 5.6, "b": 5.74, "gamma": 90.0}}}, "values": {"surface_energy_J_per_m2": 0.44, "ionisation_energy_eV": 3.13, "electron_affinity_eV": 2.1, "ionisation_energy_hse06_eV": 3.36, "electron_affinity_hse06_eV": 2.12, "gap_at_face_eV": 1.03, "tensile_surface_stress_averaged_over_directions_N_per_m": 0.3, "outer_atoms_move_out_from_slab_middle_A": {"Na": -0.26}}, "ground_state": {"method": "r²SCAN", "program": "dft", "energy_above_hull_meV_per_atom": 0, "magnetic_order": "none"}, "notes_on_the_results": {"notes": ["The remaining notes are on the crystal's structure and ground state.", "The crystal's relaxation began in space group C222_1 with 8 atoms in the primitive cell, and ended within 0.03 Å of the higher symmetry of space group Cmcm.", "At its size, the gap in r²SCAN is typically 20 to 40% too narrow, by our tests, and can be under half the real one."]}, "run_times": {"this_property": ["The learned potential PET-OMat, first guess at the structure, which DFT may not use (8 atoms): 12 s on 4 vCPUs (AMD EPYC).", "The learned potential PET-OMat, screening and relaxations of candidate slabs, 3 runs (at most 128 atoms): from 45 s (1 face) to 4.4 min (13 faces) on 16 vCPUs (AMD EPYC), summing to 6.8 min.", "r²SCAN relaxation in a fixed cell, 6 runs (cell with vacuum): from 11 s (24 atoms, 9 k-points, 4 steps) to 58 s (64 atoms, 6 k-points, 5 steps) on 16 vCPUs (AMD EPYC), summing to 2.7 min.", "r²SCAN single point, 7 runs: from 11 s (8 atoms, 72 k-points) to 48 s (24 atoms, 16 k-points, cell with vacuum) on 4 vCPUs (AMD EPYC), summing to 2.7 min.", "r²SCAN single point, 5 runs (cell with vacuum): from 16 s (40 atoms, 12 k-points) to 38 s (64 atoms, 8 k-points) on 16 vCPUs (AMD EPYC), summing to 2.0 min.", "r²SCAN single point with band energies, 3 runs (cell with vacuum): from 39 s (32 atoms, 16 k-points, bands at 28 k-points) to 2.1 min (64 atoms, 8 k-points, bands at 22 k-points) on 16 vCPUs (AMD EPYC), summing to 3.4 min.", "r²SCAN single point with band energies, 2 runs (8 atoms, bands at 1 k-point): 6 s (36 k-points) and 7 s (105 k-points) on 4 vCPUs (AMD EPYC).", "HSE06 single point with band energies (8 atoms, 105 k-points, bands at 7 k-points): 24 s on 16 vCPUs (AMD EPYC).", "HSE06 single point, 3 runs (cell with vacuum): from 43 s (24 atoms, 9 k-points) to 2.3 min (48 atoms, 6 k-points) on 16 vCPUs (AMD EPYC), summing to 3.9 min.", "Together these used 5.4 vCPU-hours.", "These runs were for 3 cuts of its faces together."]}}